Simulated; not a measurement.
{"material": "amorphous SiO₂/largely crystalline HfO₂ with an oxide layer of 50% Ga and 50% Ti", "family": "dipole layers between amorphous silica and largely crystalline hafnia", "design": {"dopant": "Ga", "codopant": "Ti", "share": 50}, "added_cations_1e14_per_cm2": {"Ga": 3.63, "Ti": 3.63}, "method": "Learned potentials made this structure. NEP89 quenched the two films, and PET-MAD relaxed them, and then, with every mass set to 25 u, melted the middle of the stack at 5000 K, held it at 3200 K for 4.5 ps, cooled it to 1400 K in 9 ps and then to 100 K, and relaxed it. r²SCAN at 500 eV (PAW, Γ point, dipole correction) then relaxed it for up to 12 steps, towards 0.12 eV/Å. Atoms tagged 0 stayed where the potentials put them, and those tagged 2 moved as one body. The undoped stacks' and crystalline oxides' values were calculated beforehand in the DFT code, with the same PAW files. A threshold shift is the vacuum step of a blank, which is the same stack with a layer of HfO₂, less this stack's.", "check_against_measurements": "This method missed its check: for six elements, differences between mean shifts were 0.32 V off, where 0.25 was allowed and predicting no change gives 0.44. That supports a large change's direction, and not its size. The other quantities are unchecked. No measured shift was compared for Ga. Measured with Ti alone, in other stacks: about +0.25 V for 1 nm of its oxide (Maeng et al., Applied Physics Letters 96, 082905, 2010).", "limits": "There is no silicon channel, gate metal or fixed charge, and the layer was put at the interface by hand. The potentials have no explicit long-range electrostatics. PET-MAD's energies favour large dipoles more than r²SCAN's do, so it probably exaggerates differences between layers. The slab's free faces can set its gap. The melt's height is fixed by an assumed volume for each oxide, which the added thickness mostly repeats.", "note": "This is one small glass. Its step scatters from glass to glass by 0.6 to 1.2 V, depending on the layer, so only the mean of many is a prediction. A state's shares are as the DFT code divides it among the atoms, and another division would give other shares.", "zero_of_the_shifts": "The blank only adds HfO₂ to HfO₂, which should shift nothing, yet its vacuum step lies 0.26 ± 0.05 V from that of the stack with no layer, for an unknown cause. So the zero of these shifts is unsure by about that much, and those from the blank were mostly more negative than the measured ones.", "threshold_shift_of_all_cells_V": {"mean": 0.102, "standard_error": 0.063, "cells": 127, "mean_from_the_stack_with_no_layer": 0.364}, "r2SCAN": {"vacuum_step_hafnia_less_silica_eV": -1.939, "slab_gap_eV": 3.783, "highest_filled_state_shares": {"O": 0.95, "Si": 0.0, "Hf": 0.04, "Ti": 0.0, "Ga": 0.0}, "lowest_empty_state_shares": {"O": 0.21, "Si": 0.0, "Hf": 0.04, "Ti": 0.72, "Ga": 0.04}, "threshold_shift_V": 0.295, "largest_force_left_eV_per_angstrom": 0.1, "dopants": {"Ga": {"effective_coordination_number": 3.87, "oxygen_bond_angstrom": 1.851, "share_of_its_oxygens_on_Si": 0.0, "share_of_its_oxygens_on_Hf": 0.64}, "Ti": {"effective_coordination_number": 4.09, "oxygen_bond_angstrom": 1.839, "share_of_its_oxygens_on_Si": 0.25, "share_of_its_oxygens_on_Hf": 0.38}}, "Si_O_Si_bridges": 46, "oxygens_on_one_Si": 4, "O_O_bonds": 0}, "structure_from_the_learned_potentials": {"cell_angstrom": [10.5, 10.5, 29.0], "elements": "O Si Si O O Si Si O O Si O O Si O O O O O Si O O O O O O O O O Si O O Si O O O Si Si O O O Si O O O Si O O Si O O Si Si Si O Si O O O O Si O O Si Si Si O Si Si O O O O O O Hf O Hf Hf O O O O Hf Hf O Hf O O O O O O Hf Hf O O Hf Hf O O Hf O O Hf Hf O O O O Hf Hf O O Hf O O Hf O O O O O Hf O O Hf O Hf O Hf O O O O Hf O O O Hf O O O O Hf O O O Ti Ti Ti O O Ti Ga O Ga O O O O O O Ga Ga O O", "tags": "0111010000010110100011110101010100000000111101111010001110010101110110011122112221212211122212112211221222211112112111221212121112222212112211211111111111111111111111", "positions_angstrom": [[0.079, 10.281, 7.798], [7.763, 3.411, 11.901], [6.452, 6.408, 9.976], [1.224, 3.528, 9.912], [1.404, 2.57, 7.595], [6.64, 3.472, 9.196], [5.028, 10.358, 7.163], [2.867, 2.865, 5.484], [10.083, 4.404, 7.818], [9.795, 4.608, 6.207], [2.537, 8.238, 8.567], [7.886, 3.545, 10.265], [1.362, 2.436, 5.973], [9.285, 8.237, 11.811], [5.096, 0.792, 12.099], [9.0, 10.304, 5.639], [8.027, 6.759, 10.151], [5.268, 10.115, 8.742], [1.043, 3.939, 8.394], [8.203, 4.44, 5.856], [8.796, 9.12, 9.286], [5.848, 6.569, 11.48], [0.951, 2.219, 12.006], [0.719, 9.03, 10.253], [4.459, 1.349, 6.859], [10.332, 10.485, 12.334], [0.972, 0.906, 5.583], [10.377, 1.387, 14.996], [0.024, 10.211, 6.161], [2.11, 4.69, 11.978], [4.045, 9.175, 6.63], [5.059, 2.231, 11.369], [6.815, 3.069, 7.639], [0.403, 8.743, 5.64], [2.076, 5.134, 8.0], [9.358, 0.05, 8.851], [3.682, 5.298, 8.222], [0.218, 3.483, 5.446], [10.279, 6.094, 5.757], [7.656, 1.917, 5.52], [4.777, 7.668, 12.067], [3.419, 6.808, 12.222], [8.169, 4.619, 12.897], [3.488, 2.643, 11.305], [0.621, 7.326, 6.38], [3.695, 5.481, 9.878], [6.171, 3.125, 12.199], [5.596, 9.037, 9.87], [6.903, 9.203, 10.891], [2.228, 7.192, 6.169], [0.223, 9.003, 11.816], [4.264, 2.882, 6.331], [7.805, 0.562, 6.385], [8.265, 0.832, 7.93], [10.096, 1.401, 11.618], [5.58, 2.407, 9.824], [6.165, 5.039, 9.189], [6.435, 10.212, 6.38], [4.238, 3.925, 7.588], [2.658, 5.933, 11.091], [4.31, 6.599, 7.468], [1.388, 6.607, 10.326], [3.308, 7.849, 7.178], [1.984, 3.23, 11.308], [1.15, 7.815, 9.254], [9.785, 1.062, 10.052], [7.058, 3.302, 6.068], [8.263, 8.309, 10.573], [5.915, 7.656, 9.08], [5.545, 3.432, 5.451], [0.199, 7.421, 7.964], [8.852, 2.231, 12.251], [9.531, 0.164, 19.925], [4.426, 2.01, 17.814], [4.149, 3.71, 22.028], [0.267, 3.713, 23.502], [5.633, 8.956, 19.374], [3.392, 7.005, 17.813], [5.565, 5.465, 21.545], [3.035, 5.46, 21.74], [2.709, 0.209, 23.55], [8.484, 0.208, 16.149], [6.813, 1.96, 23.128], [0.395, 5.543, 19.335], [8.286, 5.461, 21.74], [6.814, 8.959, 23.128], [5.149, 10.458, 15.171], [4.107, 9.192, 17.814], [4.504, 3.66, 19.866], [7.958, 7.209, 23.552], [5.518, 3.713, 23.5], [5.562, 1.963, 21.543], [3.279, 3.827, 17.956], [1.564, 8.958, 23.13], [6.793, 0.175, 19.7], [2.147, 3.152, 16.065], [1.564, 5.459, 23.131], [4.15, 7.211, 22.029], [7.359, 0.771, 13.805], [9.738, 7.18, 19.907], [1.564, 1.96, 23.128], [0.268, 0.213, 23.502], [9.723, 1.795, 17.889], [9.401, 3.71, 22.028], [9.4, 7.212, 22.028], [0.267, 7.215, 23.504], [0.313, 1.964, 21.545], [8.343, 3.394, 15.67], [6.971, 9.12, 17.696], [7.194, 7.154, 17.087], [5.992, 5.316, 19.477], [3.036, 8.959, 21.74], [2.532, 5.527, 16.714], [8.479, 3.545, 17.985], [7.959, 0.209, 23.551], [9.84, 3.699, 19.796], [8.185, 0.199, 18.213], [2.093, 2.339, 18.753], [2.708, 7.207, 23.553], [3.035, 1.962, 21.739], [4.242, 7.32, 19.762], [8.285, 8.961, 21.74], [3.078, 0.52, 18.258], [2.71, 3.71, 23.554], [1.574, 10.48, 19.506], [9.399, 0.211, 22.027], [7.428, 5.278, 17.819], [5.781, 1.996, 19.411], [5.332, 7.32, 16.494], [4.149, 0.211, 22.027], [5.517, 0.215, 23.501], [0.315, 5.465, 21.546], [8.286, 1.962, 21.738], [5.517, 7.214, 23.504], [0.338, 8.854, 19.426], [0.314, 8.964, 21.544], [8.141, 6.469, 15.457], [4.39, 8.76, 10.897], [6.814, 5.459, 23.13], [5.564, 8.964, 21.545], [2.213, 4.96, 19.211], [7.175, 1.947, 17.848], [7.96, 3.709, 23.553], [0.381, 1.769, 19.493], [1.641, 0.329, 16.762], [7.11, 3.621, 19.655], [4.683, 5.337, 17.97], [8.745, 4.968, 14.626], [1.874, 9.064, 14.401], [10.322, 10.313, 16.218], [0.023, 4.986, 14.627], [2.955, 8.172, 15.612], [5.861, 10.383, 13.511], [1.709, 1.588, 15.263], [9.82, 9.335, 17.778], [1.029, 4.696, 16.08], [2.389, 0.275, 14.186], [5.322, 8.492, 13.346], [6.744, 7.211, 19.242], [1.538, 7.465, 18.617], [4.32, 0.274, 19.892], [1.346, 8.386, 12.774], [4.622, 8.919, 15.897], [8.494, 1.644, 14.956], [10.272, 4.802, 17.52], [0.219, 8.978, 15.139]]}, "structure_after_r2SCAN": {"cell_angstrom": [10.5, 10.5, 29.0], "elements": "O Si Si O O Si Si O O Si O O Si O O O O O Si O O O O O O O O O Si O O Si O O O Si Si O O O Si O O O Si O O Si O O Si Si Si O Si O O O O Si O O Si Si Si O Si Si O O O O O O Hf O Hf Hf O O O O Hf Hf O Hf O O O O O O Hf Hf O O Hf Hf O O Hf O O Hf Hf O O O O Hf Hf O O Hf O O Hf O O O O O Hf O O Hf O Hf O Hf O O O O Hf O O O Hf O O O O Hf O O O Ti Ti Ti O O Ti Ga O Ga O O O O O O Ga Ga O O", "tags": "0111010000010110100011110101010100000000111101111010001110010101110110011122112221212211122212112211221222211112112111221212121112222212112211211111111111111111111111", "positions_angstrom": [[0.079, 10.281, 7.798], [7.578, 3.235, 11.889], [6.443, 6.372, 9.932], [1.118, 3.513, 9.914], [1.404, 2.57, 7.595], [6.535, 3.416, 9.183], [5.028, 10.358, 7.163], [2.867, 2.865, 5.484], [10.083, 4.404, 7.818], [9.795, 4.608, 6.207], [2.537, 8.238, 8.567], [7.755, 3.406, 10.274], [1.362, 2.436, 5.973], [9.23, 8.207, 11.77], [4.845, 0.645, 11.978], [9.0, 10.304, 5.639], [8.01, 6.735, 10.1], [5.268, 10.115, 8.742], [1.043, 3.939, 8.394], [8.203, 4.44, 5.856], [8.774, 9.12, 9.265], [5.819, 6.496, 11.43], [0.787, 2.252, 12.059], [0.696, 9.019, 10.229], [4.459, 1.349, 6.859], [10.308, 10.429, 12.318], [0.972, 0.906, 5.583], [10.001, 1.084, 14.952], [0.024, 10.211, 6.161], [2.026, 4.661, 11.971], [4.045, 9.175, 6.63], [4.878, 2.109, 11.294], [6.815, 3.069, 7.639], [0.403, 8.743, 5.64], [2.076, 5.134, 8.0], [9.358, 0.05, 8.851], [3.682, 5.298, 8.222], [0.218, 3.483, 5.446], [10.279, 6.094, 5.757], [7.656, 1.917, 5.52], [4.728, 7.562, 12.008], [3.373, 6.729, 12.21], [7.895, 4.482, 12.862], [3.33, 2.581, 11.267], [0.621, 7.326, 6.38], [3.667, 5.44, 9.88], [5.996, 2.929, 12.176], [5.566, 8.997, 9.841], [6.862, 9.166, 10.86], [2.228, 7.192, 6.169], [0.168, 8.951, 11.773], [4.264, 2.882, 6.331], [7.805, 0.562, 6.385], [8.265, 0.832, 7.93], [9.995, 1.35, 11.644], [5.423, 2.371, 9.765], [6.129, 5.0, 9.172], [6.435, 10.212, 6.38], [4.238, 3.925, 7.588], [2.603, 5.88, 11.072], [4.31, 6.599, 7.468], [1.361, 6.585, 10.3], [3.308, 7.849, 7.178], [1.849, 3.206, 11.315], [1.149, 7.804, 9.242], [9.758, 1.051, 10.063], [7.058, 3.302, 6.068], [8.223, 8.289, 10.526], [5.907, 7.626, 9.044], [5.545, 3.432, 5.451], [0.199, 7.421, 7.964], [8.68, 2.076, 12.277], [9.04, -0.222, 19.809], [3.949, 1.641, 17.724], [3.635, 3.324, 21.921], [-0.247, 3.327, 23.395], [5.178, 8.595, 19.288], [2.957, 6.697, 17.656], [5.051, 5.079, 21.438], [2.521, 5.074, 21.633], [2.195, -0.178, 23.444], [8.066, -0.122, 16.025], [6.299, 1.573, 23.021], [-0.096, 5.162, 19.246], [7.772, 5.074, 21.633], [6.3, 8.572, 23.021], [4.801, 10.211, 15.146], [3.714, 8.856, 17.718], [4.01, 3.288, 19.763], [7.444, 6.822, 23.445], [5.004, 3.327, 23.393], [5.048, 1.577, 21.436], [2.79, 3.466, 17.905], [1.05, 8.571, 23.023], [6.322, -0.183, 19.593], [1.708, 2.833, 16.036], [1.05, 5.073, 23.024], [3.636, 6.824, 21.922], [7.033, 0.588, 13.701], [9.236, 6.808, 19.793], [1.05, 1.573, 23.021], [-0.246, -0.174, 23.394], [9.259, 1.435, 17.787], [8.887, 3.324, 21.921], [8.886, 6.825, 21.921], [-0.247, 6.828, 23.397], [-0.201, 1.578, 21.438], [7.94, 3.103, 15.608], [6.52, 8.765, 17.599], [6.804, 6.802, 17.034], [5.494, 4.968, 19.374], [2.522, 8.573, 21.633], [2.025, 5.226, 16.69], [7.992, 3.188, 17.908], [7.445, -0.178, 23.444], [9.326, 3.318, 19.693], [7.724, -0.158, 18.094], [1.616, 1.921, 18.648], [2.194, 6.82, 23.446], [2.521, 1.575, 21.632], [3.779, 6.961, 19.644], [7.771, 8.574, 21.633], [2.616, 0.147, 18.168], [2.196, 3.323, 23.447], [1.082, 10.085, 19.376], [8.885, -0.176, 21.92], [6.922, 4.91, 17.732], [5.303, 1.628, 19.306], [4.965, 6.969, 16.391], [3.635, -0.176, 21.92], [5.003, -0.172, 23.394], [-0.199, 5.078, 21.439], [7.772, 1.575, 21.631], [5.003, 6.827, 23.397], [-0.143, 8.459, 19.311], [-0.2, 8.577, 21.437], [7.821, 6.203, 15.438], [4.353, 8.662, 10.846], [6.3, 5.073, 23.023], [5.05, 8.577, 21.438], [1.664, 4.471, 19.186], [6.706, 1.585, 17.748], [7.446, 3.323, 23.446], [-0.099, 1.384, 19.391], [1.234, -0.07, 16.613], [6.602, 3.258, 19.566], [4.177, 5.002, 17.881], [8.387, 4.695, 14.61], [1.594, 8.846, 14.394], [9.9, 9.95, 16.101], [-0.345, 4.666, 14.545], [2.656, 7.881, 15.561], [5.514, 10.25, 13.472], [1.325, 1.285, 15.186], [9.371, 8.954, 17.64], [0.576, 4.355, 16.034], [2.126, 0.048, 14.129], [5.243, 8.356, 13.312], [6.295, 6.854, 19.178], [1.093, 7.08, 18.552], [3.832, -0.105, 19.801], [1.255, 8.244, 12.71], [4.35, 8.628, 15.838], [8.145, 1.374, 14.904], [9.774, 4.455, 17.425], [-0.137, 8.688, 14.964]]}, "run_times": ["melt and quench of 2 cells with the learned potential PET-MAD, 64 runs (166 atoms): 3,446 to 5,649 s each on 4 vCPUs (AMD EPYC).", "r²SCAN relaxation, 128 runs (166 atoms): 92 to 744 s each on 16 vCPUs (AMD EPYC, Intel Xeon).", "HSE06 single point, 4 runs (166 atoms): 446 to 1,304 s each on 16 vCPUs (AMD EPYC, Intel Xeon)."]}